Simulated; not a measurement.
{"subject": "Diffusion of one Ru adatom on one layer of pseudomorphic Ir on Rh(111)", "series": ["Adatoms on one layer of pseudomorphic Ir on Rh(111), in which the adatom changes", "Ru adatoms on Rh(111), with a pseudomorphic cap beneath them, in which the cap changes"], "substrate": "The cell has Ir₁₆Rh₄₈ and one adatom, in 10.69 × 10.69 Å at 60°, and is 22.1 Å high. It was cut from the fcc crystal (a = 3.780 Å in PBEsol), with close-packed rows along x, and its lowest 32 atoms are held. The added element's arrangement is a chosen model, begun on the sites that continue the metal's own stacking, and wasn't compared with others, such as mixed, clustered or misfitted ones. The clean slab was relaxed in each semilocal method, also from one random shake, which found nothing lower by over 0.02 eV. No other reconstruction was tried, whatever the real face does.", "method": {"PBEsol": "Plane-wave PAW in the DFT code, with a cutoff of 420 eV (the middle of a smooth one), 3 × 3 k-points centred on Γ, Gaussian smearing of 0.15 eV extrapolated to zero, and a dipole correction. Spin is collinear, with a free moment. Each site and saddle is converged to 0.03 eV/Å on DFT's own forces, and each saddle's DFT curvature along its path is negative or nearly zero, unless a doubt says otherwise. Forces had an SCF tolerance of 1e-6 eV an atom, which is looser than the default. Each energy had the default, and the program's search for lower electronic states. In a magnetic slab that search keeps the order of the slab's moments.", "r²SCAN+rVV10": "Converged in the same way at its own lattice constant (+0.2%), with a cutoff of 570 eV. Its points began at PBEsol's, and it had no search of its own for other sites or paths.", "RPBE": "Converged in the same way at its own lattice constant (+1.9%), with a cutoff of 420 eV. Its points began at PBEsol's, and it had no search of its own for other sites or paths.", "search": "The learned potential PET-MAD-S v1.6.0 and then PET-OMAD-S v1.0.0, corrected to this case's 13 PBEsol points, proposed the structures. From 6 unlike places it found 2 sites and traced 2 paths between sites, and 4 exchanges with one surface atom, of which DFT followed the lowest if it came within about 0.6 eV of the hops. Every energy here is DFT's, but which sites a saddle joins, and the stability of each point in other directions, rest on that corrected potential. An exchange that DFT didn't follow can still end far below the adatom's lowest site.", "left_out": "The energies have no zero-point or thermal part, and no spin–orbit coupling. The cell is neutral, and the surface has no defects but those named."}, "known_errors": ["No measurement on a strained, capped, alloyed or partly covered metal was compared. Against 87 measured barriers on flat faces, mostly of metals, r²SCAN+rVV10's median error is 26% (0.08 eV), more often too high than too low, which misses our mark of 20%. Between cases that share an adatom or a substrate and differ by over 0.1 eV, it has the right order in 169 of 186 pairs, with a mean error of 47% of the mean difference. The measurements have errors too, and those of different laboratories sometimes differ severalfold. On the 67 that all three have, the median errors are 25% in r²SCAN+rVV10, 26% in PBEsol and 19% in RPBE.", "Against 26 measured adsorption energies of metal atoms, nearly all on metals, r²SCAN+rVV10's median error is 26% (0.53 eV; always guessing the measured median gives 15%), and it binds too strongly in 21. That misses our mark of 10%.", "A harder search from other starts, begun on another potential, was made for 24 random cases of this sort. It changed none of 31 barriers by over 0.03 eV, and 2 more had a value in only one of the searches. Rearranged structures are only met by chance, and it met one over 0.1 eV below the usual search's lowest in 1 of those cases. In one its lowest site was 1.6 eV (20%) higher.", "In 15 random cases on flat metals, two more layers with a finer k-mesh and more vacuum changed barriers by a mean of 0.01 eV (2% of their mean size) and at most 0.03 eV, and adsorption energies by a mean of 0.04 eV (1% or less of their mean size) and at most 0.14 eV. In 1 case the larger cell gave no barrier. In one more the two cells' lowest sites were unlike structures, 2.8 eV apart.", "In 11 random cases on flat metals, a wider cell changed barriers by a mean of 0.01 eV (3% of their mean size) and at most 0.07 eV, and adsorption energies by a mean of 0.04 eV (1% of their mean size) and at most 0.11 eV. In one more the two cells' lowest sites were unlike structures, 1.1 eV apart."], "meanings": "An adsorption energy is from the clean slab and the free atom, and is negative where the atom binds. A barrier for hopping is the highest saddle on the lowest route that was found from the adatom's lowest site to a copy of it, less that site's energy. A structure counts as rearranged, and not as a site, if an atom of the slab has left its place, or if the adatom lies over 2 Å below where it would touch the slab from above (by covalent radii).", "doubts": ["Some of these results are doubtful; see the notes after them."], "energies_eV": {"barrier for hopping, in the easiest direction": {"PBEsol": 0.324, "r²SCAN+rVV10": 0.234, "RPBE": 0.285}, "adsorption energy": {"PBEsol": -5.696, "r²SCAN+rVV10": -5.011, "RPBE": -4.436}}, "agreement_between_methods": ["The barrier for hopping spans 0.090 eV among these 3 methods, or 32% of their mean size.", "The adsorption energy spans 1.260 eV among these 3 methods, or 25% of their mean size.", "They agree on the sign of each energy that more than one of them gives."], "rates_per_second": {"about": "At 25, 100, 250 and 400 °C, for crossing one copy of that saddle from the site that its barrier counts from, by transition-state theory with no tunnelling or recrossing. Every method takes PBEsol's prefactors, which treat the adatom alone, on a held slab, as a quantum harmonic oscillator. The prefactors haven't been checked against measurements, and an error of 0.1 eV in a barrier changes a rate 49-fold at 25 °C and 5.6-fold at 400 °C.", "hopping, in the easiest direction": {"prefactor": "3.5e12, 3.5e12, 3.5e12, 3.5e12 (from vibrations of 3.8, 3.8 and 6.3 THz at the site, and 4.1 and 6.4 THz across the saddle)", "PBEsol": "1.2e7, 1.5e8, 2.7e9, 1.3e10", "r²SCAN+rVV10": "3.9e8, 2.4e9, 2.0e10, 6.2e10", "RPBE": "5.4e7, 5.0e8, 6.3e9, 2.6e10", "fastest_over_slowest": "33, 16, 7.4, 4.7"}}, "routes_in_PBEsol": {"barrier for hopping, in the easiest direction": "Routes of this height span the whole plane. On the corrected potential one of them has 2 moves, of 1.6 and 1.5 Å, and advances by (-1.3, -2.3) Å."}, "sites_and_saddles_in_PBEsol": {"lowest site": {"place": "an hcp hollow (above an atom of the second layer)", "nearest_neighbours_A": "3 Ir at 2.38", "height_over_the_clean_slab's_outermost_atom_A": 1.77, "most_displaced_atom_of_the_slab": "Ir, by 0.16 Å", "adatom's_Bader_charge_e": 0.23, "adatom's_Hirshfeld_moment_muB": 0.34, "cell's_moment_muB": 0.49, "change_in_the_work_function_eV": -0.72, "atoms_around_the_adatom_A": "Ru 0.00 0.00 0.00; Ir 0.00 -1.68 -1.69; Ir 1.45 0.84 -1.69; Ir -1.45 0.84 -1.69; Ir 2.69 -1.56 -1.77; Ir -2.69 -1.56 -1.77; Ir 0.00 3.11 -1.77; Rh 0.00 0.00 -3.89"}, "saddle of the hop": {"energy_over_the_lowest_site_eV": 0.324, "place": "a bridge", "nearest_neighbours_A": "2 Ir at 2.35", "height_over_the_clean_slab's_outermost_atom_A": 1.88, "most_displaced_atom_of_the_slab": "Ir, by 0.13 Å", "adatom's_Bader_charge_e": 0.27, "adatom's_Hirshfeld_moment_muB": 1.54, "cell's_moment_muB": 1.91, "change_in_the_work_function_eV": -0.75, "adatom's_rough_share_of_the_motion_along_the_path": 0.92, "atoms_around_the_adatom_A": "Ru 0.00 0.00 0.00; Ir -0.70 1.28 -1.85; Ir 0.76 -1.25 -1.85; Ir -1.94 -1.12 -1.80; Ir 2.04 1.18 -1.81; Ir -3.33 1.19 -1.88; Ir -0.63 -3.48 -1.88; Ir 0.72 3.52 -1.89; Ir 3.41 -1.14 -1.89; Rh 0.72 0.42 -4.04"}, "other site 1": {"energy_over_the_lowest_site_eV": 0.109, "place": "an fcc hollow (above no atom of the second layer)", "nearest_neighbours_A": "3 Ir at 2.41", "height_over_the_clean_slab's_outermost_atom_A": 1.89, "most_displaced_atom_of_the_slab": "Ir, by 0.14 Å", "adatom's_Bader_charge_e": 0.25, "adatom's_Hirshfeld_moment_muB": 1.16, "cell's_moment_muB": 1.54, "change_in_the_work_function_eV": -0.75, "atoms_around_the_adatom_A": "Ru 0.00 0.00 0.00; Ir 0.00 1.63 -1.78; Ir -1.41 -0.81 -1.78; Ir 1.41 -0.81 -1.78; Ir 2.70 1.56 -1.88; Ir 0.00 -3.11 -1.88; Ir -2.70 1.56 -1.88"}}, "clean_surface": {"work_function_eV": {"PBEsol": 5.62, "r²SCAN+rVV10": 5.64, "RPBE": 5.36}, "top_layer's_d_band_centre_from_the_Fermi_level_eV": {"PBEsol": {"Ir": -2.26}}, "largest_Hirshfeld_moment_of_an_atom_muB": {"PBEsol": 0.0, "r²SCAN+rVV10": 0.35, "RPBE": 0.0}}, "free_atom": {"moment_muB": {"PBEsol": 4.0, "r²SCAN+rVV10": 4.0, "RPBE": 4.0}}, "notes_on_the_results": {"doubts": ["For the lowest site, saddle of the hop, other site 1 and clean slab, the program warned in r²SCAN+rVV10 that it couldn't confirm the electronic state as the lowest.", "The methods give the adatom unlike spins at its lowest site, with 0.3 μB in PBEsol, 2.2 μB in r²SCAN+rVV10 and 1.1 μB in RPBE.", "The clean slab is magnetic in r²SCAN+rVV10 (up to 0.35 μB on an atom), but not in PBEsol and RPBE. That magnetism may be an error of the functional, which its values then carry."]}, "run_times": ["r²SCAN+rVV10 relaxation of a bulk metal in the DFT code (1 atoms): 9 s on 8 vCPUs (AMD EPYC).", "r²SCAN+rVV10 relaxation of a clean slab (64 atoms): 2,018 s on 16 vCPUs (AMD EPYC).", "PBEsol relaxation of a bulk metal in the DFT code (1 atoms): 8 s on 8 vCPUs (AMD EPYC).", "PBEsol relaxation of a clean slab, 2 runs (64 atoms): 39 to 320 s each on 16 vCPUs (AMD EPYC).", "search for sites and paths on the learned potential PET-MAD-S v1.6.0 (65 atoms): 262 s on 8 vCPUs (AMD EPYC).", "PBEsol single points that steer the search in the DFT code, 2 runs (65 atoms): 115 to 121 s each on 16 vCPUs (AMD EPYC).", "search for sites and paths on the learned potential PET-OMAD-S v1.0.0, corrected to the DFT points so far, 2 runs (65 atoms): 128 to 139 s each on 8 vCPUs (AMD EPYC, Intel Xeon).", "PBEsol points that settle a minimum, and its search for lower states, in the DFT code, 2 runs (65 atoms): 250 to 572 s each on 16 vCPUs (AMD EPYC, Intel Xeon).", "PBEsol points that settle a saddle, and its search for lower states, in the DFT code (65 atoms): 572 s on 16 vCPUs (Intel Xeon).", "PBEsol single point of a clean slab, with the search for lower states, in the DFT code (64 atoms): 293 s on 16 vCPUs (AMD EPYC).", "PBEsol states of a free atom in the DFT code (1 atoms): 14 s on 8 vCPUs (AMD EPYC).", "PBEsol single points for the adatom's vibrations in the DFT code, 2 runs (65 atoms): 330 to 640 s each on 16 vCPUs (AMD EPYC, Intel Xeon).", "r²SCAN+rVV10 single point of a clean slab, with the search for lower states, in the DFT code (64 atoms): 1,140 s on 16 vCPUs (AMD EPYC).", "r²SCAN+rVV10 states of a free atom in the DFT code (1 atoms): 60 s on 8 vCPUs (AMD EPYC).", "r²SCAN+rVV10 points that settle a minimum, and its search for lower states, in the DFT code, 2 runs (65 atoms): 1,233 to 1,289 s each on 16 vCPUs (AMD EPYC).", "r²SCAN+rVV10 points that settle a saddle, and its search for lower states, in the DFT code (65 atoms): 1,256 s on 16 vCPUs (AMD EPYC).", "RPBE relaxation of a bulk metal in the DFT code (1 atoms): 8 s on 8 vCPUs (AMD EPYC).", "RPBE relaxation of a clean slab, 2 runs (64 atoms): 64 to 472 s each on 16 vCPUs (AMD EPYC).", "RPBE single point of a clean slab, with the search for lower states, in the DFT code (64 atoms): 372 s on 16 vCPUs (AMD EPYC).", "RPBE states of a free atom in the DFT code (1 atoms): 16 s on 8 vCPUs (AMD EPYC).", "RPBE points that settle a minimum, and its search for lower states, in the DFT code, 2 runs (65 atoms): 378 to 541 s each on 16 vCPUs (AMD EPYC, AMD EPYC 9755).", "RPBE points that settle a saddle, and its search for lower states, in the DFT code (65 atoms): 492 s on 16 vCPUs (AMD EPYC 9755)."]}